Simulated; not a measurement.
{"formula": "NaAlSi2O6", "space_group": "C2/c", "property": "spin–orbit splittings at the band edges", "method": {"name": "r²SCAN with spin–orbit coupling", "program": "dft", "known_error": "In our tests on 11 semiconductors with no atom heavier than tellurium, r²SCAN's split-off energies were typically 5% under the measured ones (in Carrier and Wei, arXiv:cond-mat/0403409), while its gaps are usually too narrow, and its spin splittings have had only one test against measurement (Sakano et al., arXiv:1205.3005)."}, "notes": ["The bands, and so the gap, were made self-consistent with spin–orbit coupling, with no atom moved.", "The crystal has an inversion, which with time reversal keeps every level twofold, so no band's spins are split.", "The remaining notes are on the crystal's structure and ground state.", "The gap in r²SCAN is typically 20 to 30% too narrow, by our tests."], "caution": "The crystal's structure or ground state is in some doubt; see the notes after the results.", "values": {"r²SCAN_gap_without_the_coupling_eV": 6.35, "r²SCAN_gap_with_the_coupling_eV": 6.35, "valence_top_at": "Γ", "conduction_bottom_at": "Γ", "valence_spin_splitting_meV": 0, "valence_spin_splitting_coefficient_α_eV_Å": 0, "conduction_spin_splitting_meV": 0, "conduction_spin_splitting_coefficient_α_eV_Å": 0}, "structure": {"cell": {"a": 9.431, "b": 8.562, "c": 5.228, "beta": 107.63}, "sites": [["Na", "4e", 0, 0.1995, 0.25], ["Al", "4e", 0, 0.5936, 0.25], ["Si", "8f", 0.2093, 0.0936, 0.7716], ["O", "8f", 0.1092, 0.4237, 0.1284], ["O", "8f", 0.1385, 0.2635, 0.7055], ["O", "8f", 0.1463, 0.0075, 0.9935]], "relaxed_in": "r²SCAN", "starting_structure": "a measured one from the Crystallography Open Database"}, "ground_state": {"method": "r²SCAN", "program": "dft", "energy_above_hull_meV_per_atom": 0, "magnetic_order": "none"}, "notes_on_the_results": {"notes": ["Without the coupling, neither edge is a threefold level that lies clear of the other bands, so no split-off energy is given.", "The remaining notes are on the crystal's structure and ground state.", "Learned potentials relaxed some other structures of this formula and put them higher, and DFT didn't calculate them, so one may still be lower."]}, "run_times": {"this_property": ["r²SCAN+SOC single point with band energies (20 atoms, 48 k-points, with a search for the band edges over many further k-points): 10 s on 16 vCPUs (AMD EPYC)."]}}